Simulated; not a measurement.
{"material": "amorphous B₅₀Si₅₀ oxide", "family": "silicate glasses and oxynitrides", "design": {"base": "Si", "second": "B", "second_percent": 50, "third": null, "third_percent": 0, "fourth": null, "fourth_percent": 0, "nitrogen": 0}, "nominal_atomic_percent": {"B": 18.18, "O": 63.64, "Si": 18.18}, "method": "One cell of this glass, which learned potentials quenched from the melt and DFT then relaxed. One cell's values scatter about the glass's. Springs kept the hot anions from pairing. So fast a quench leaves more disorder than a real glass has, and the composition may really crystallise or unmix. VASP then calculated the cells in r²SCAN+rVV10 at one k-point, without spin. A cell counts as relaxed if no force is over 0.15 eV/Å. A learned potential proposes how the ions follow a strain or a field, and directions in which it slides are pinned. That can leave one cell's modulus a fifth too high. The moduli are Voigt's averages, an upper bound. Neighbours are counted within 1.32 times the cation's usual distance to its three nearest anions, and their means are over the cations. The mean bond length averages each kind of bond's median. The formation energy is from the elements' crystals and molecules, whose runs had their own cutoff and k-meshes, with no correction. The electrons' responses are plain r²SCAN's. The spectrum is of independent electrons on a finer mesh, with the empty bands raised by HSE06's shift. Tauc's line is fitted where α is 30,000 to 200,000 per cm, and no gap is given where it ends well below the cells' lowest transitions. The index is at 633 nm, from ε∞ in a finite field, with that spectrum's dispersion.", "check_against_measurements": {"summary": "Against measurements on dense films and bulk glasses of oxides and oxynitrides, this method's mean error, and its root-mean-square error in a change, were: density 1% low and 5% (45 cases); Young's modulus 18% low and 21% (29 cases); index 1% high and 3% (34 cases); dielectric constant κ 3% low and 37% (76 cases); Tauc gap 13% low and 23% (31 cases, and 1 with no value). Over amorphous materials of all sorts, they were 1% high and 2% for 50 bond lengths, and 1% high and 13% for 53 coordination numbers. No formation energy or thermal conductivity was compared.", "properties": {"density": {"bar": "met", "least_change_taken_as_resolved": "12%"}, "Young's modulus": {"bar": "missed, with an error in a change of 21% (23% among films), against a bar of 11% and 64% for predicting no change", "least_change_taken_as_resolved": "26%"}, "refractive index": {"bar": "missed, with an error in a change of 4.1% among films, against a bar of 3.5% and 19% for predicting no change", "least_change_taken_as_resolved": "7%"}, "dielectric constant κ": {"bar": "missed, with an error in a change of 37% (45% among films), against a bar of 15% and 90% for predicting no change", "least_change_taken_as_resolved": "57%"}, "Tauc gap": {"bar": "missed, with an error in a change of 23%, against a bar of 9% and 39% for predicting no change", "least_change_taken_as_resolved": "26%"}, "mean bond length": {"bar": "missed, with an error in a change of 2.7% among films, against a bar of 2% and 22% for predicting no change", "least_change_taken_as_resolved": "4%"}, "mean coordination number": {"bar": "missed, with an error in a change of 13% (15% among films), against a bar of 10% and 69% for predicting no change", "least_change_taken_as_resolved": "17%"}}}, "atoms_in_the_cell": {"B": 18, "O": 63, "Si": 18}, "density_g_per_cm3": 2.011, "youngs_modulus_gpa": 36.128, "mean_coordination": 3.528, "mean_bond_length_angstrom": 1.506, "formation_energy_ev_per_atom": -2.757, "static_dielectric_constant": 3.569, "refractive_index": 1.455, "tauc_gap_ev": 7.987, "bulk_modulus_gpa": 16.702, "shear_modulus_gpa": 15.853, "electronic_dielectric_constant": 2.095, "hse06_gap_between_levels_at_gamma_ev": 6.76, "failures": [], "structure_from_the_learned_potential": {"cubic_cell_side_angstrom": 11.23, "positions_angstrom": {"B": [[9.204, 1.293, 0.61], [2.11, 4.848, 3.012], [4.83, 8.483, 10.04], [6.638, 9.144, 0.498], [5.693, 2.729, 4.305], [7.302, 0.038, 1.628], [3.136, 6.895, 1.992], [0.809, 1.75, 5.06], [6.229, 0.95, 8.814], [5.133, 0.09, 6.952], [4.954, 6.23, 8.879], [10.566, 8.446, 3.28], [0.791, 3.251, 9.205], [7.122, 0.54, 4.012], [0.024, 2.521, 0.341], [6.567, 7.333, 7.225], [6.431, 8.159, 4.891], [1.801, 10.583, 8.401]], "O": [[9.401, 9.572, 6.368], [0.005, 8.414, 2.12], [1.146, 2.37, 1.083], [2.345, 7.546, 0.978], [2.65, 0.895, 2.626], [10.042, 8.224, 8.587], [10.051, 2.287, 0.957], [9.229, 3.224, 6.435], [1.082, 7.118, 5.893], [6.005, 6.397, 8.026], [2.95, 7.606, 3.293], [8.174, 1.067, 1.475], [2.079, 2.023, 5.484], [0.256, 3.168, 7.938], [2.045, 3.756, 9.383], [3.615, 3.062, 7.379], [0.483, 1.777, 3.734], [3.362, 7.825, 6.962], [9.685, 1.262, 8.166], [0.645, 10.077, 8.894], [1.293, 7.477, 8.538], [6.203, 3.749, 3.552], [6.964, 6.12, 2.951], [2.34, 3.498, 3.084], [4.932, 9.975, 7.159], [4.001, 9.905, 2.414], [10.45, 5.316, 5.636], [4.507, 2.953, 4.917], [7.639, 5.198, 5.448], [6.06, 8.648, 10.602], [2.412, 5.398, 7.326], [8.871, 4.153, 3.754], [6.242, 0.704, 7.467], [3.96, 9.525, 9.89], [2.523, 0.265, 9.136], [4.436, 7.264, 9.591], [10.489, 7.337, 4.068], [4.382, 4.992, 9.006], [3.575, 9.558, 4.982], [7.605, 8.721, 4.658], [3.717, 0.305, 0.35], [6.955, 8.282, 1.525], [4.18, 0.746, 6.262], [6.979, 10.456, 0.573], [8.442, 10.272, 8.758], [0.29, 8.379, 10.812], [2.229, 10.166, 7.168], [7.36, 1.346, 9.439], [6.395, 1.575, 4.493], [4.62, 6.994, 1.628], [5.077, 0.778, 9.51], [6.737, 11.11, 2.859], [2.846, 5.521, 2.137], [5.504, 8.16, 3.752], [1.142, 5.393, 3.837], [5.979, 7.533, 5.977], [9.443, 0.525, 10.724], [0.011, 2.872, 10.257], [9.892, 9.582, 3.694], [1.667, 10.106, 1.124], [8.134, 0.04, 4.783], [7.646, 8.039, 7.61], [11.078, 1.446, 5.976]], "Si": [[3.836, 11.146, 10.032], [0.232, 6.279, 4.805], [7.357, 4.822, 3.843], [2.01, 6.947, 7.195], [0.267, 8.521, 9.218], [2.975, 10.903, 1.631], [8.764, 0.543, 9.261], [8.888, 9.04, 7.819], [3.573, 2.222, 6.012], [1.628, 2.153, 2.622], [3.51, 9.382, 6.584], [9.13, 4.443, 5.383], [10.36, 2.292, 7.15], [6.005, 7.254, 2.322], [3.891, 8.831, 3.607], [3.114, 4.299, 8.284], [8.814, 9.799, 4.882], [1.121, 8.567, 0.961]]}}, "structure_relaxed_by_dft": {"cubic_cell_side_angstrom": 11.214, "positions_angstrom": {"B": [[9.191, 1.288, 0.631], [2.109, 4.846, 3.012], [4.803, 8.478, 10.01], [6.626, 9.13, 0.475], [5.667, 2.74, 4.306], [7.276, 0.03, 1.624], [3.144, 6.885, 1.978], [0.794, 1.714, 5.047], [6.228, 0.949, 8.793], [5.149, 0.084, 6.937], [4.937, 6.215, 8.862], [10.56, 8.446, 3.284], [0.785, 3.236, 9.191], [7.095, 0.534, 4.007], [0.025, 2.508, 0.343], [6.552, 7.313, 7.206], [6.433, 8.149, 4.874], [1.787, 10.582, 8.381]], "O": [[9.388, 9.568, 6.376], [0.031, 8.416, 2.131], [1.153, 2.34, 1.075], [2.353, 7.538, 0.965], [2.656, 0.885, 2.639], [10.022, 8.189, 8.579], [10.038, 2.285, 0.972], [9.215, 3.217, 6.442], [1.08, 7.128, 5.886], [5.982, 6.382, 8.003], [2.955, 7.602, 3.284], [8.159, 1.057, 1.493], [2.062, 1.982, 5.48], [0.263, 3.13, 7.92], [2.031, 3.756, 9.376], [3.587, 3.047, 7.372], [0.474, 1.747, 3.717], [3.363, 7.818, 6.944], [9.662, 1.236, 8.158], [0.628, 10.058, 8.859], [1.302, 7.472, 8.527], [6.183, 3.788, 3.592], [6.978, 6.139, 2.969], [2.313, 3.49, 3.09], [4.942, 9.948, 7.138], [4.019, 9.894, 2.391], [10.449, 5.309, 5.64], [4.471, 2.943, 4.906], [7.642, 5.217, 5.472], [6.036, 8.627, 10.574], [2.412, 5.393, 7.314], [8.861, 4.155, 3.77], [6.267, 0.688, 7.447], [3.939, 9.534, 9.873], [2.493, 0.284, 9.128], [4.408, 7.267, 9.547], [10.466, 7.326, 4.062], [4.368, 4.977, 9.003], [3.578, 9.554, 4.963], [7.62, 8.688, 4.645], [3.718, 0.337, 0.343], [6.961, 8.271, 1.499], [4.188, 0.745, 6.263], [6.947, 10.448, 0.558], [8.427, 10.236, 8.775], [0.29, 8.367, 10.798], [2.237, 10.167, 7.154], [7.351, 1.33, 9.446], [6.376, 1.586, 4.455], [4.632, 6.987, 1.62], [5.052, 0.791, 9.452], [6.716, 11.074, 2.856], [2.85, 5.511, 2.131], [5.513, 8.173, 3.731], [1.149, 5.401, 3.838], [5.966, 7.522, 5.952], [9.436, 0.52, 10.727], [0.002, 2.858, 10.243], [9.895, 9.583, 3.707], [1.686, 10.097, 1.11], [8.105, 0.035, 4.786], [7.626, 8.025, 7.596], [11.038, 1.42, 5.959]], "Si": [[3.819, 11.155, 10.007], [0.234, 6.28, 4.803], [7.354, 4.84, 3.866], [2.014, 6.941, 7.183], [0.262, 8.505, 9.203], [2.99, 10.9, 1.621], [8.753, 0.525, 9.268], [8.868, 9.016, 7.819], [3.55, 2.206, 6.005], [1.627, 2.137, 2.617], [3.511, 9.374, 6.566], [9.124, 4.443, 5.399], [10.337, 2.264, 7.143], [6.017, 7.256, 2.311], [3.9, 8.826, 3.589], [3.104, 4.289, 8.278], [8.805, 9.788, 4.886], [1.128, 8.562, 0.957]]}}, "run_times": ["melt and quench on the learned potential PET-MAD-S 1.6, 6 runs (99 atoms): 2,762 to 7,239 s each on 4 vCPUs (AMD EPYC, Intel Xeon).", "r²SCAN+rVV10 relaxation in VASP, 6 runs (99 atoms): 215 to 716 s each on 16 vCPUs (AMD EPYC, Intel Xeon).", "r²SCAN response to a field in VASP, 4 runs (99 atoms): 740 to 1,401 s each on 16 vCPUs (AMD EPYC, Intel Xeon).", "r²SCAN response to a field in VASP (again, by damped steps, as the Born charges had missed their sum rule), 3 runs (99 atoms): 1,922 to 1,981 s each on 16 vCPUs (AMD EPYC).", "r²SCAN+rVV10 force constants in VASP, 4 runs (99 atoms): 458 to 884 s each on 16 vCPUs (AMD EPYC, Intel Xeon).", "r²SCAN+rVV10 elastic constants in VASP, 6 runs (99 atoms): 448 to 1,184 s each on 16 vCPUs (AMD EPYC, Intel Xeon).", "HSE06 levels in VASP, 4 runs (99 atoms): 83 to 124 s each on 16 vCPUs (AMD EPYC, Intel Xeon).", "r²SCAN optical spectrum in VASP, 4 runs (99 atoms): 341 to 618 s each on 16 vCPUs (AMD EPYC, Intel Xeon)."]}